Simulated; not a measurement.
{"series": "on α-cristobalite SiO₂(101) with 4.9 single silanols per nm²: first TaL₅ binds at O–H and loses L as HL; and in this step H₂O replaces the grafted group's L with OH, releasing HL", "what_changes": "the ligand L", "about": "These values are gathered from the members' own records, and the series may have further members that aren't given here. A pair of members is compared in the methods that have both. The methods disagree on it if two put it in opposite orders, each by more than any stated margin, and it's otherwise too close to tell if one is within that margin. Signs are counted likewise. A percentage is null where the mean size is within the margin. Agreement between methods doesn't show that they're right.", "quantities": [{"quantity": "the barrier from the lowest earlier minimum on the surface to the saddle, in eV", "methods_and_checks": ["Plane-wave PAW DFT on slabs in VASP 6.6.1, with no zero-point terms. A learned potential proposed the structures, r²SCAN+rVV10 converged them, and any other method is a single point on those. This sort of step missed our check against measurements. Against 4 measured apparent activation energies, of silanes with silica's OH and of water with Al–CH₃, with zero-point terms added, r²SCAN+rVV10 was off by 0.27 eV on average (31% of their mean size), and too low in 2. On the same structures the error was 0.26 eV (30%) in HSE06-D3(BJ), 0.28 eV (33%) in rev-vdW-DF2, 0.48 eV (56%) in RPBE. Of 5 differences over 0.3 eV between those cases, r²SCAN+rVV10 had the right sign in 3, and was off by 0.45 eV (55%) on average. One reference was measured in supercritical CO₂, and one is our slope through two measured rates. No barrier of a metal precursor, or on a nitride, was checked. As a rough test of energies, one molecule's ligand exchanges in r²SCAN+rVV10 released this share of a whole cycle's measured heat, which includes the film's condensation: 72% for Al₂O₃. These checks, and any counts of repeated searches, are from calculations in our DFT code, another code. On our DFT code's structures for 81 cases, VASP's barriers and energies differed from that code's by a mean 0.016 eV in r²SCAN+rVV10 (1.4% of their mean size), by 0.009 eV or less in HSE06-D3(BJ) and RPBE (under 1%), and by 0.031 eV in rev-vdW-DF2 (3%). In the 38 quickest of 64 cases that were repeated whole, r²SCAN+rVV10's values differed by a median 0.013 eV (1%). But three of those searches ended with another path or site, and had values up to fourfold, or 1.5 eV, apart. RPBE has no dispersion term, so can put a state that dispersion binds, as it does a large adsorbed molecule, far too high. The methods' agreement is therefore also counted without it. A value “on a cluster” is a hybrid's on the slab, corrected to the named method on a cluster that is cut from it, and so isn't independent of that hybrid's."], "members": [{"member": "F", "r²SCAN+rVV10": 0.97, "HSE06-D3(BJ)": 0.94, "rev-vdW-DF2": 0.94, "RPBE": 0.81, "ωB97M-V on a cluster": 0.96}, {"member": "OEt", "note": "Its own record lists a doubt. Its largest rise ends at a product far above its lowest.", "r²SCAN+rVV10": 0.32, "HSE06-D3(BJ)": 0.28, "rev-vdW-DF2": 0.3, "RPBE": 0.2, "ωB97M-V on a cluster": 0.37}], "agreement": {"margin": 0.03, "all methods but RPBE and ωB97M-V on a cluster": {"on_each_member's_sign": {"agree": 2, "disagree": 0}, "on_each_pair's_order": {"agree": 1, "disagree": 0}}, "all methods": {"on_each_member's_sign": {"agree": 2, "disagree": 0}, "on_each_pair's_order": {"agree": 1, "disagree": 0}}, "HSE06-D3(BJ) against r²SCAN+rVV10": {"on_each_member's_sign": {"agree": 2, "disagree": 0}, "on_each_pair's_order": {"agree": 1, "disagree": 0}, "mean_difference": -0.035, "mean_absolute_difference_as_percent_of_the_mean_size": 5.4, "mean_absolute_difference_in_changes_between_members_as_percent_of_their_mean_size": 1.5}, "rev-vdW-DF2 against r²SCAN+rVV10": {"on_each_member's_sign": {"agree": 2, "disagree": 0}, "on_each_pair's_order": {"agree": 1, "disagree": 0}, "mean_difference": -0.025, "mean_absolute_difference_as_percent_of_the_mean_size": 3.9, "mean_absolute_difference_in_changes_between_members_as_percent_of_their_mean_size": 1.5}, "RPBE against r²SCAN+rVV10": {"on_each_member's_sign": {"agree": 2, "disagree": 0}, "on_each_pair's_order": {"agree": 1, "disagree": 0}, "mean_difference": -0.14, "mean_absolute_difference_as_percent_of_the_mean_size": 21.7, "mean_absolute_difference_in_changes_between_members_as_percent_of_their_mean_size": 6.2}, "ωB97M-V on a cluster against r²SCAN+rVV10": {"on_each_member's_sign": {"agree": 2, "disagree": 0}, "on_each_pair's_order": {"agree": 1, "disagree": 0}, "mean_difference": 0.02, "mean_absolute_difference_as_percent_of_the_mean_size": 4.7, "mean_absolute_difference_in_changes_between_members_as_percent_of_their_mean_size": 9.2}}}, {"quantity": "the largest rise on the whole way from the reactants to the products, any desorption included, in eV", "methods_and_checks": ["Plane-wave PAW DFT on slabs in VASP 6.6.1, with no zero-point terms. A learned potential proposed the structures, r²SCAN+rVV10 converged them, and any other method is a single point on those. This sort of step missed our check against measurements. Against 4 measured apparent activation energies, of silanes with silica's OH and of water with Al–CH₃, with zero-point terms added, r²SCAN+rVV10 was off by 0.27 eV on average (31% of their mean size), and too low in 2. On the same structures the error was 0.26 eV (30%) in HSE06-D3(BJ), 0.28 eV (33%) in rev-vdW-DF2, 0.48 eV (56%) in RPBE. Of 5 differences over 0.3 eV between those cases, r²SCAN+rVV10 had the right sign in 3, and was off by 0.45 eV (55%) on average. One reference was measured in supercritical CO₂, and one is our slope through two measured rates. No barrier of a metal precursor, or on a nitride, was checked. As a rough test of energies, one molecule's ligand exchanges in r²SCAN+rVV10 released this share of a whole cycle's measured heat, which includes the film's condensation: 72% for Al₂O₃. These checks, and any counts of repeated searches, are from calculations in our DFT code, another code. On our DFT code's structures for 81 cases, VASP's barriers and energies differed from that code's by a mean 0.016 eV in r²SCAN+rVV10 (1.4% of their mean size), by 0.009 eV or less in HSE06-D3(BJ) and RPBE (under 1%), and by 0.031 eV in rev-vdW-DF2 (3%). In the 38 quickest of 64 cases that were repeated whole, r²SCAN+rVV10's values differed by a median 0.013 eV (1%). But three of those searches ended with another path or site, and had values up to fourfold, or 1.5 eV, apart. RPBE has no dispersion term, so can put a state that dispersion binds, as it does a large adsorbed molecule, far too high. The methods' agreement is therefore also counted without it. A value “on a cluster” is a hybrid's on the slab, corrected to the named method on a cluster that is cut from it, and so isn't independent of that hybrid's."], "members": [{"member": "F", "r²SCAN+rVV10": 1.29, "HSE06-D3(BJ)": 1.15, "rev-vdW-DF2": 1.17, "RPBE": 0.89, "ωB97M-V on a cluster": 1.14}, {"member": "OEt", "note": "Its own record lists a doubt. Its largest rise ends at a product far above its lowest.", "r²SCAN+rVV10": 1.57, "HSE06-D3(BJ)": 1.34, "rev-vdW-DF2": 1.44, "RPBE": 0.32, "ωB97M-V on a cluster": 1.45}], "agreement": {"margin": 0.03, "all methods but RPBE and ωB97M-V on a cluster": {"on_each_member's_sign": {"agree": 2, "disagree": 0}, "on_each_pair's_order": {"agree": 1, "disagree": 0}}, "all methods": {"on_each_member's_sign": {"agree": 2, "disagree": 0}, "on_each_pair's_order": {"agree": 0, "disagree": 1}}, "HSE06-D3(BJ) against r²SCAN+rVV10": {"on_each_member's_sign": {"agree": 2, "disagree": 0}, "on_each_pair's_order": {"agree": 1, "disagree": 0}, "mean_difference": -0.185, "mean_absolute_difference_as_percent_of_the_mean_size": 12.9, "mean_absolute_difference_in_changes_between_members_as_percent_of_their_mean_size": 32.1}, "rev-vdW-DF2 against r²SCAN+rVV10": {"on_each_member's_sign": {"agree": 2, "disagree": 0}, "on_each_pair's_order": {"agree": 1, "disagree": 0}, "mean_difference": -0.125, "mean_absolute_difference_as_percent_of_the_mean_size": 8.7, "mean_absolute_difference_in_changes_between_members_as_percent_of_their_mean_size": 3.6}, "RPBE against r²SCAN+rVV10": {"on_each_member's_sign": {"agree": 2, "disagree": 0}, "on_each_pair's_order": {"agree": 0, "disagree": 1}, "mean_difference": -0.825, "mean_absolute_difference_as_percent_of_the_mean_size": 57.7, "mean_absolute_difference_in_changes_between_members_as_percent_of_their_mean_size": 303.6}, "ωB97M-V on a cluster against r²SCAN+rVV10": {"on_each_member's_sign": {"agree": 2, "disagree": 0}, "on_each_pair's_order": {"agree": 1, "disagree": 0}, "mean_difference": -0.135, "mean_absolute_difference_as_percent_of_the_mean_size": 9.4, "mean_absolute_difference_in_changes_between_members_as_percent_of_their_mean_size": 10.7}}}, {"quantity": "the saddle's energy from the gas, in eV", "methods_and_checks": ["Plane-wave PAW DFT on slabs in VASP 6.6.1, with no zero-point terms. A learned potential proposed the structures, r²SCAN+rVV10 converged them, and any other method is a single point on those. This sort of step missed our check against measurements. Against 4 measured apparent activation energies, of silanes with silica's OH and of water with Al–CH₃, with zero-point terms added, r²SCAN+rVV10 was off by 0.27 eV on average (31% of their mean size), and too low in 2. On the same structures the error was 0.26 eV (30%) in HSE06-D3(BJ), 0.28 eV (33%) in rev-vdW-DF2, 0.48 eV (56%) in RPBE. Of 5 differences over 0.3 eV between those cases, r²SCAN+rVV10 had the right sign in 3, and was off by 0.45 eV (55%) on average. One reference was measured in supercritical CO₂, and one is our slope through two measured rates. No barrier of a metal precursor, or on a nitride, was checked. As a rough test of energies, one molecule's ligand exchanges in r²SCAN+rVV10 released this share of a whole cycle's measured heat, which includes the film's condensation: 72% for Al₂O₃. These checks, and any counts of repeated searches, are from calculations in our DFT code, another code. On our DFT code's structures for 81 cases, VASP's barriers and energies differed from that code's by a mean 0.016 eV in r²SCAN+rVV10 (1.4% of their mean size), by 0.009 eV or less in HSE06-D3(BJ) and RPBE (under 1%), and by 0.031 eV in rev-vdW-DF2 (3%). In the 38 quickest of 64 cases that were repeated whole, r²SCAN+rVV10's values differed by a median 0.013 eV (1%). But three of those searches ended with another path or site, and had values up to fourfold, or 1.5 eV, apart. RPBE has no dispersion term, so can put a state that dispersion binds, as it does a large adsorbed molecule, far too high. The methods' agreement is therefore also counted without it. A value “on a cluster” is a hybrid's on the slab, corrected to the named method on a cluster that is cut from it, and so isn't independent of that hybrid's."], "members": [{"member": "F", "r²SCAN+rVV10": -0.04, "HSE06-D3(BJ)": 0.02, "rev-vdW-DF2": 0.0, "RPBE": 0.34, "ωB97M-V on a cluster": 0.08}, {"member": "OEt", "note": "Its own record lists a doubt. Its largest rise ends at a product far above its lowest.", "r²SCAN+rVV10": -0.57, "HSE06-D3(BJ)": -0.53, "rev-vdW-DF2": -0.52, "RPBE": -0.15, "ωB97M-V on a cluster": -0.44}], "agreement": {"margin": 0.03, "all methods but RPBE and ωB97M-V on a cluster": {"on_each_member's_sign": {"agree": 1, "disagree": 0, "too_close_to_tell": 1}, "on_each_pair's_order": {"agree": 1, "disagree": 0}}, "all methods": {"on_each_member's_sign": {"agree": 1, "disagree": 1}, "on_each_pair's_order": {"agree": 1, "disagree": 0}}, "HSE06-D3(BJ) against r²SCAN+rVV10": {"on_each_member's_sign": {"agree": 1, "disagree": 0, "too_close_to_tell": 1}, "on_each_pair's_order": {"agree": 1, "disagree": 0}, "mean_difference": 0.05, "mean_absolute_difference_as_percent_of_the_mean_size": 16.4, "mean_absolute_difference_in_changes_between_members_as_percent_of_their_mean_size": 3.8}, "rev-vdW-DF2 against r²SCAN+rVV10": {"on_each_member's_sign": {"agree": 1, "disagree": 0, "too_close_to_tell": 1}, "on_each_pair's_order": {"agree": 1, "disagree": 0}, "mean_difference": 0.045, "mean_absolute_difference_as_percent_of_the_mean_size": 14.8, "mean_absolute_difference_in_changes_between_members_as_percent_of_their_mean_size": 1.9}, "RPBE against r²SCAN+rVV10": {"on_each_member's_sign": {"agree": 1, "disagree": 1}, "on_each_pair's_order": {"agree": 1, "disagree": 0}, "mean_difference": 0.4, "mean_absolute_difference_as_percent_of_the_mean_size": 131.1, "mean_absolute_difference_in_changes_between_members_as_percent_of_their_mean_size": 7.5}, "ωB97M-V on a cluster against r²SCAN+rVV10": {"on_each_member's_sign": {"agree": 1, "disagree": 1}, "on_each_pair's_order": {"agree": 1, "disagree": 0}, "mean_difference": 0.125, "mean_absolute_difference_as_percent_of_the_mean_size": 41.0, "mean_absolute_difference_in_changes_between_members_as_percent_of_their_mean_size": 1.9}}}, {"quantity": "the adsorption energy, in eV", "methods_and_checks": ["Plane-wave PAW DFT on slabs in VASP 6.6.1, with no zero-point terms. A learned potential proposed the structures, r²SCAN+rVV10 converged them, and any other method is a single point on those. This sort of step missed our check against measurements. Against 4 measured apparent activation energies, of silanes with silica's OH and of water with Al–CH₃, with zero-point terms added, r²SCAN+rVV10 was off by 0.27 eV on average (31% of their mean size), and too low in 2. On the same structures the error was 0.26 eV (30%) in HSE06-D3(BJ), 0.28 eV (33%) in rev-vdW-DF2, 0.48 eV (56%) in RPBE. Of 5 differences over 0.3 eV between those cases, r²SCAN+rVV10 had the right sign in 3, and was off by 0.45 eV (55%) on average. One reference was measured in supercritical CO₂, and one is our slope through two measured rates. No barrier of a metal precursor, or on a nitride, was checked. As a rough test of energies, one molecule's ligand exchanges in r²SCAN+rVV10 released this share of a whole cycle's measured heat, which includes the film's condensation: 72% for Al₂O₃. These checks, and any counts of repeated searches, are from calculations in our DFT code, another code. On our DFT code's structures for 81 cases, VASP's barriers and energies differed from that code's by a mean 0.016 eV in r²SCAN+rVV10 (1.4% of their mean size), by 0.009 eV or less in HSE06-D3(BJ) and RPBE (under 1%), and by 0.031 eV in rev-vdW-DF2 (3%). In the 38 quickest of 64 cases that were repeated whole, r²SCAN+rVV10's values differed by a median 0.013 eV (1%). But three of those searches ended with another path or site, and had values up to fourfold, or 1.5 eV, apart. RPBE has no dispersion term, so can put a state that dispersion binds, as it does a large adsorbed molecule, far too high. The methods' agreement is therefore also counted without it. A value “on a cluster” is a hybrid's on the slab, corrected to the named method on a cluster that is cut from it, and so isn't independent of that hybrid's."], "members": [{"member": "F", "r²SCAN+rVV10": -1.01, "HSE06-D3(BJ)": -0.92, "rev-vdW-DF2": -0.94, "RPBE": -0.47, "ωB97M-V on a cluster": -0.88}, {"member": "OEt", "note": "Its own record lists a doubt. Its largest rise ends at a product far above its lowest.", "r²SCAN+rVV10": -0.9, "HSE06-D3(BJ)": -0.82, "rev-vdW-DF2": -0.82, "RPBE": -0.35, "ωB97M-V on a cluster": -0.8}], "agreement": {"margin": 0.03, "all methods but RPBE and ωB97M-V on a cluster": {"on_each_member's_sign": {"agree": 2, "disagree": 0}, "on_each_pair's_order": {"agree": 1, "disagree": 0}}, "all methods": {"on_each_member's_sign": {"agree": 2, "disagree": 0}, "on_each_pair's_order": {"agree": 1, "disagree": 0}}, "HSE06-D3(BJ) against r²SCAN+rVV10": {"on_each_member's_sign": {"agree": 2, "disagree": 0}, "on_each_pair's_order": {"agree": 1, "disagree": 0}, "mean_difference": 0.085, "mean_absolute_difference_as_percent_of_the_mean_size": 8.9, "mean_absolute_difference_in_changes_between_members_as_percent_of_their_mean_size": 9.1}, "rev-vdW-DF2 against r²SCAN+rVV10": {"on_each_member's_sign": {"agree": 2, "disagree": 0}, "on_each_pair's_order": {"agree": 1, "disagree": 0}, "mean_difference": 0.075, "mean_absolute_difference_as_percent_of_the_mean_size": 7.9, "mean_absolute_difference_in_changes_between_members_as_percent_of_their_mean_size": 9.1}, "RPBE against r²SCAN+rVV10": {"on_each_member's_sign": {"agree": 2, "disagree": 0}, "on_each_pair's_order": {"agree": 1, "disagree": 0}, "mean_difference": 0.545, "mean_absolute_difference_as_percent_of_the_mean_size": 57.1, "mean_absolute_difference_in_changes_between_members_as_percent_of_their_mean_size": 9.1}, "ωB97M-V on a cluster against r²SCAN+rVV10": {"on_each_member's_sign": {"agree": 2, "disagree": 0}, "on_each_pair's_order": {"agree": 1, "disagree": 0}, "mean_difference": 0.115, "mean_absolute_difference_as_percent_of_the_mean_size": 12.0, "mean_absolute_difference_in_changes_between_members_as_percent_of_their_mean_size": 27.3}}}, {"quantity": "the reaction energy, in eV", "methods_and_checks": ["Plane-wave PAW DFT on slabs in VASP 6.6.1, with no zero-point terms. A learned potential proposed the structures, r²SCAN+rVV10 converged them, and any other method is a single point on those. This sort of step missed our check against measurements. Against 4 measured apparent activation energies, of silanes with silica's OH and of water with Al–CH₃, with zero-point terms added, r²SCAN+rVV10 was off by 0.27 eV on average (31% of their mean size), and too low in 2. On the same structures the error was 0.26 eV (30%) in HSE06-D3(BJ), 0.28 eV (33%) in rev-vdW-DF2, 0.48 eV (56%) in RPBE. Of 5 differences over 0.3 eV between those cases, r²SCAN+rVV10 had the right sign in 3, and was off by 0.45 eV (55%) on average. One reference was measured in supercritical CO₂, and one is our slope through two measured rates. No barrier of a metal precursor, or on a nitride, was checked. As a rough test of energies, one molecule's ligand exchanges in r²SCAN+rVV10 released this share of a whole cycle's measured heat, which includes the film's condensation: 72% for Al₂O₃. These checks, and any counts of repeated searches, are from calculations in our DFT code, another code. On our DFT code's structures for 81 cases, VASP's barriers and energies differed from that code's by a mean 0.016 eV in r²SCAN+rVV10 (1.4% of their mean size), by 0.009 eV or less in HSE06-D3(BJ) and RPBE (under 1%), and by 0.031 eV in rev-vdW-DF2 (3%). In the 38 quickest of 64 cases that were repeated whole, r²SCAN+rVV10's values differed by a median 0.013 eV (1%). But three of those searches ended with another path or site, and had values up to fourfold, or 1.5 eV, apart. RPBE has no dispersion term, so can put a state that dispersion binds, as it does a large adsorbed molecule, far too high. The methods' agreement is therefore also counted without it. A value “on a cluster” is a hybrid's on the slab, corrected to the named method on a cluster that is cut from it, and so isn't independent of that hybrid's."], "members": [{"member": "F", "r²SCAN+rVV10": 0.27, "HSE06-D3(BJ)": 0.23, "rev-vdW-DF2": 0.23, "RPBE": 0.41, "ωB97M-V on a cluster": 0.26}, {"member": "OEt", "note": "Its own record lists a doubt. Its largest rise ends at a product far above its lowest.", "r²SCAN+rVV10": 0.09, "HSE06-D3(BJ)": 0.08, "rev-vdW-DF2": 0.11, "RPBE": -0.22}], "agreement": {"margin": 0.03, "all methods but RPBE and ωB97M-V on a cluster": {"on_each_member's_sign": {"agree": 2, "disagree": 0}, "on_each_pair's_order": {"agree": 1, "disagree": 0}}, "all methods": {"on_each_member's_sign": {"agree": 1, "disagree": 1}, "on_each_pair's_order": {"agree": 1, "disagree": 0}}, "HSE06-D3(BJ) against r²SCAN+rVV10": {"on_each_member's_sign": {"agree": 2, "disagree": 0}, "on_each_pair's_order": {"agree": 1, "disagree": 0}, "mean_difference": -0.025, "mean_absolute_difference_as_percent_of_the_mean_size": 13.9, "mean_absolute_difference_in_changes_between_members_as_percent_of_their_mean_size": 16.7}, "rev-vdW-DF2 against r²SCAN+rVV10": {"on_each_member's_sign": {"agree": 2, "disagree": 0}, "on_each_pair's_order": {"agree": 1, "disagree": 0}, "mean_difference": -0.01, "mean_absolute_difference_as_percent_of_the_mean_size": 16.7, "mean_absolute_difference_in_changes_between_members_as_percent_of_their_mean_size": 33.3}, "RPBE against r²SCAN+rVV10": {"on_each_member's_sign": {"agree": 1, "disagree": 1}, "on_each_pair's_order": {"agree": 1, "disagree": 0}, "mean_difference": -0.085, "mean_absolute_difference_as_percent_of_the_mean_size": 125.0, "mean_absolute_difference_in_changes_between_members_as_percent_of_their_mean_size": 250.0}}}]}